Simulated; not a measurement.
{"formula": "Ca3Cu2Au9", "space_group": "Immm", "property": "orbital make-up of the electronic states", "method": {"name": "r²SCAN, with Löwdin's projections of the states", "program": "our DFT code", "known_error": "In our tests on 61 crystals, our DFT code and VASP agreed within 0.05 eV on a centre and 1 point on a share nine times in ten, but another choice of orbitals often changes a share by 10 to 60% of itself, and typically moves a centre by 0.1 eV, or by 0.3 for an early metal's d and 0.7 for a metal's p."}, "notes": ["Our DFT code projects the states on free atoms' orbitals, made orthogonal by Löwdin's method, and our own script averages over energy, so counts and shares are approximate.", "A shell's centre is the mean energy of the middle 80% of its filled states, over all its element's atoms, and its marks are the means around their 10% and 90% points. Its count includes its share of the bonds, so a formally empty shell has one too.", "Energies are from the Fermi level, and states are counted down to −12 eV. A shell may have gaps between its marks, so its centre is a mean and needn't be a level. Weight in a distant band can pull a mark far out, and the centre too.", "Densities of states are of both spins, and are converged to about 5%, except beside narrow peaks and in dips. Those at the Fermi level are averaged over about 0.1 eV, so beside a steep edge they take in its tail.", "The empty d shell of Ca is projected on for the shares, and not for the counts.", "The d shell of Ca is wide enough to take in part of the neighbours' states, so its weight at the Fermi level can be too high.", "These states are calculated without spin–orbit coupling, which would split Au 5d."], "caution": "Some of these results are doubtful; see the notes after them.", "structure": {"cell": {"a": 4.256, "b": 10.492, "c": 12.632}, "sites": [["Ca", "2a", 0, 0, 0], ["Ca", "4i", 0, 0, 0.3062], ["Cu", "4h", 0, 0.1991, 0.5], ["Au", "2d", 0.5, 0, 0.5], ["Au", "8l", 0, 0.2855, 0.1219], ["Au", "8l", 0, 0.3719, 0.34]], "relaxed_in": "r²SCAN", "starting_structure": "a calculated one from the Alexandria database"}, "values": {"filled_shells": {"Cu 3d": {"electrons_per_atom": 9.8, "centre_eV": -2.5, "lower_mark_eV": -4.3, "upper_mark_eV": -1.9}, "Au 5d": {"electrons_per_atom": 9.8, "centre_eV": -4.53, "lower_mark_eV": -6.0, "upper_mark_eV": -2.6}}, "states_at_the_fermi_level_per_eV_per_atom": 0.23, "mean_states_per_eV_per_atom_in_ranges_from_the_fermi_level": {"−1.5 to 0 eV": 0.29, "−0.3 to 0 eV": 0.24, "0 to 0.3 eV": 0.28, "0 to 1.5 eV": 0.37}, "shares_at_the_fermi_level_percent": {"Ca 3d": 18, "Au 5d": 13, "Cu 3d": 5, "the rest": 64}, "states_at_the_fermi_level_per_eV_per_atom_of_its_element": {"Ca 3d": 0.19, "Cu 3d": 0.074, "Au 5d": 0.048}}, "ground_state": {"method": "r²SCAN", "program": "our DFT code", "energy_above_hull_meV_per_atom": 43, "magnetic_order": "none"}, "notes_on_the_results": {"notes": ["Within 1.5 eV of the Fermi level the density of states, per eV and atom and averaged over about 0.1 eV, is highest (0.44) at the upper end of that range. Within 1.5 eV of the Fermi level it is lowest (0.22) at −0.05 eV.", "The rest of the states lies in shells that aren't named, such as most elements' outer s, or in no orbital, as between the atoms. At the Fermi level it is so large that the named shells are a poor description. Most metals' empty p shells aren't projected on, so their neighbours' counts and shares take in part of that weight."]}, "run_times": {"this_property": ["Our DFT code, r²SCAN single point with density of states, 2 runs (14 atoms, 9×9×9 k-mesh, 17×17×17 k-mesh for the density of states): 3.9 to 4.0 min each on 16 vCPUs (Intel Xeon).", "Of these, the runs added for the analysis of the shells (methods run: r²SCAN) used 62 vCPU-minutes.", "Of these, the runs added for the analysis of the Fermi level (methods run: r²SCAN) used 65 vCPU-minutes.", "A calculation may also rest on runs that weren't added for it."]}}